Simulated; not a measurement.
{"formula": "Ni4GaAl", "space_group": "C2/m", "property": "plasma frequency and Fermi velocity", "method": {"name": "r²SCAN", "program": "The DFT code and BoltzTraP2 26.3.1", "known_error": "In our tests on 28 metals, its plasma frequencies missed the measured ones by 13% in the median and were mostly too high, most of all in the magnets Fe and FeSn, at 1.7 and 2.6 times the measured."}, "notes": ["BoltzTraP2 interpolated the bands from 841 irreducible k-points. The sums over the Fermi surface are at 300 K, without spin–orbit coupling. The plasma frequency is Drude's, unscreened. All electrons are taken to have one mean free path λ, which isn't calculated. Correlations that make electrons heavier are left out."], "structure": {"cell": {"a": 8.469, "b": 2.634, "c": 6.625, "beta": 113.02}, "sites": [["Ni", "4i", 0.3342, 0, 0.6671], ["Ni", "4i", 0.3363, 0, 0.1683], ["Ga", "2a", 0, 0, 0], ["Al", "2c", 0, 0, 0.5]], "relaxed_in": "r²SCAN", "starting_structure": "a calculated one from the Alexandria database"}, "values": {"plasma_frequency_eV": 5.34, "rms_fermi_velocity_1e5_m_per_s": 4.77, "resistivity_times_mean_free_path_1e-16_ohm_m2": 8.68, "lowest_plasma_frequency_eV": 5.02, "highest_plasma_frequency_eV": 5.67, "resistivity_times_mean_free_path_along_best_axis_1e-16_ohm_m2": 7.72, "resistivity_times_mean_free_path_along_worst_axis_1e-16_ohm_m2": 10.3}, "ground_state": {"method": "r²SCAN", "program": "dft", "energy_above_hull_meV_per_atom": 90, "magnetic_order": "none"}, "notes_on_the_results": {"notes": ["The plasma frequency is 5.67 eV at 8° from the normal to the bc plane, 5.31 along b and 5.02 at 8° from c, with a root mean square of 5.34. On their own k-mesh, these sums have 0.54 states per eV and atom at the Fermi level.", "The resistivity times λ is 7.72 × 10⁻¹⁶ Ω m² at 8° from the normal to the bc plane, 8.43 along b and 10.3 at 8° from c, with a harmonic mean of 8.68."]}, "run_times": {"this_property": ["r²SCAN single point with band energies, 2 runs (6 atoms, 735 k-points): 22 s (bands at 314 k-points) and 25 s (bands at 320 k-points) on 4 vCPUs (AMD EPYC).", "r²SCAN single point with band energies (6 atoms, 735 k-points, bands at 841 k-points): 10 s on 16 vCPUs (AMD EPYC).", "BoltzTraP2, band interpolation and Boltzmann transport, 2 runs (6 atoms, 8 bands): 9 s (314 irreducible k-points) and 11 s (841 irreducible k-points) on 4 vCPUs (AMD EPYC).", "Together these used 7.1 vCPU-minutes."]}}